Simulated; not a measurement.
{"formula": "Ag2ZnSnS4", "space_group": "I-4", "property": "Seebeck coefficient against doping and temperature", "of": {"carriers": "electrons"}, "method": {"name": "Boltzmann equation at a constant relaxation time, on r²SCAN's bands with spin–orbit coupling", "program": "The DFT code and BoltzTraP2 26.3.1", "known_error": "In our tests on 18 doped crystals with gaps under 1 eV in r²SCAN, it missed 76 measured coefficients by 24 μV/K in the median, and nine in ten by under 100."}, "notes": ["BoltzTraP2 interpolated the bands from 201 k-points that symmetry leaves distinct, and misses further points near the edges by about 1 meV.", "Each mass is that of one parabolic band with as many electrons and the same conductivity or Seebeck coefficient. Those are of the electrons alone, and count the undoped crystal's own among them.", "The values without an axis are for grains of all orientations side by side.", "While one sign of carrier conducts, the coefficient depends on how the relaxation time changes with energy, and not on its length. The second set of values has scattering in proportion to the density of states, which in doped crystals missed measurements by more, nearly always falling short, and sometimes had the wrong sign.", "The highest power factor is sought among the dopings of 10¹⁷ to 10²¹ per cm³ that give the coefficient the carriers' own sign, and leave the Fermi level within 0.5 eV of the gap.", "Doping only moves the Fermi level in the static crystal's bands, which is crude at 10²¹ per cm³. Phonon drag and polarons are left out, and whether the crystal can be so doped or so heated isn't calculated.", "The remaining notes are on the crystal's structure and ground state.", "r²SCAN puts Cu's and Ag's filled d levels too high, so such a compound's gap is typically 0.6 to 1.1 eV too narrow, and can close."], "caution": "Some of these results are doubtful; see the notes after them.", "values": {"net_doping_per_cm3": [1e+18, 1e+19, 1e+20, 1e+21], "seebeck_coefficient_microvolt_per_K": {"300 K": [-262, -101, -29, null], "600 K": [-356, -173, -58, null], "900 K": [-410, -226, -87, null]}, "seebeck_coefficient_with_scattering_by_density_of_states_microvolt_per_K": {"300 K": [-208, -60, -5, null], "600 K": [-294, -116, -12, null], "900 K": [-346, -160, -25, null]}, "seebeck_coefficient_by_axis_microvolt_per_K": {"a": {"300 K": [-262, -101, -29, null], "600 K": [-356, -174, -58, null], "900 K": [-411, -227, -87, null]}, "c": {"300 K": [-261, -100, -29, null], "600 K": [-355, -172, -57, null], "900 K": [-410, -225, -86, null]}}, "conductivity_over_relaxation_time_1e18_per_ohm_m_s": {"300 K": [0.16, 1.5, 9.8, null], "600 K": [0.14, 1.3, 9.5, null], "900 K": [0.13, 1.2, 9.0, null]}, "conductivity_over_relaxation_time_by_axis_1e18_per_ohm_m_s": {"a": {"300 K": [0.15, 1.4, 9.5, null], "600 K": [0.14, 1.3, 9.2, null], "900 K": [0.13, 1.2, 8.8, null]}, "c": {"300 K": [0.17, 1.6, 10, null], "600 K": [0.15, 1.4, 10, null], "900 K": [0.14, 1.3, 9.6, null]}}, "undoped_seebeck_coefficient_microvolt_per_K": {"600 K": -568, "900 K": -392}, "undoped_seebeck_coefficient_with_scattering_by_density_of_states_microvolt_per_K": {"600 K": -794, "900 K": -519}, "undoped_seebeck_coefficient_by_axis_microvolt_per_K": {"a": {"600 K": -572, "900 K": -387}, "c": {"600 K": -561, "900 K": -402}}, "undoped_conductivity_over_relaxation_time_1e18_per_ohm_m_s": {"600 K": 0.00042, "900 K": 0.018}, "undoped_conductivity_over_relaxation_time_by_axis_1e18_per_ohm_m_s": {"a": {"600 K": 0.0004, "900 K": 0.018}, "c": {"600 K": 0.00045, "900 K": 0.02}}, "undoped_carriers_of_each_sign_per_cm3": {"600 K": 2500000000000000.0, "900 K": 1.2e+17}, "fermi_level_above_the_conduction_band_bottom_eV": {"300 K": [-0.01, 0.09, 0.36, null], "600 K": [-0.08, 0.06, 0.35, null], "900 K": [-0.18, 0.02, 0.33, null]}, "conductivity_mass_in_electron_masses": {"300 K": [0.18, 0.19, 0.29, null], "600 K": [0.2, 0.21, 0.3, null], "900 K": [0.22, 0.23, 0.31, null]}, "seebeck_mass_in_electron_masses": {"300 K": [0.16, 0.17, 0.21, null], "600 K": [0.17, 0.18, 0.21, null], "900 K": [0.18, 0.19, 0.22, null]}, "highest_power_factor_over_relaxation_time_1e10_W_per_m_K2_s": {"300 K": 1.5, "600 K": 4.2, "900 K": 7.5}, "doping_at_that_power_factor_per_cm3": {"300 K": 5e+18, "600 K": 2e+19, "900 K": 4e+19}, "seebeck_coefficient_at_that_power_factor_microvolt_per_K": {"300 K": -137, "600 K": -135, "900 K": -136}, "gap_of_these_bands_eV": 0.95}, "structure": {"cell": {"a": 5.818, "c": 10.861}, "sites": [["Ag", "2a", 0, 0, 0], ["Ag", "2c", 0, 0.5, 0.25], ["Zn", "2b", 0, 0, 0.5], ["Sn", "2d", 0, 0.5, 0.75], ["S", "8g", 0.2238, 0.2448, 0.6213]], "relaxed_in": "r²SCAN", "starting_structure": "a calculated one from the Alexandria database"}, "ground_state": {"method": "r²SCAN", "program": "dft", "energy_above_hull_meV_per_atom": 0, "magnetic_order": "none"}, "notes_on_the_results": {"notes": ["The bands have a gap of 0.95 eV, against a gap of 0.96 eV without spin–orbit coupling.", "Within 0.3 eV of their bottom, the conduction bands have minima at Γ (one valley).", "The undoped values hang on the gap, and the coefficient above all on the assumption that electrons and holes have the same relaxation time. At 600 K they hold only for a perfect crystal, since a real one's defects can outnumber so few carriers. At 600 K the coefficient can be tens of μV/K off, since the sums count no state over 18 kT from the Fermi level. At 300 K the gap is too wide for the sums to give them.", "A null Seebeck coefficient at one doping is where the Fermi level would lie over 0.5 eV beyond the gap, which wasn't calculated."]}, "run_times": {"this_property": ["r²SCAN+SOC single point with band energies, 4 runs (8 atoms, 5×5×5 k-mesh): from 10 s (bands at 15 k-points) to 24 s (bands at 101 k-points) on 16 vCPUs (AMD EPYC), summing to 67 s.", "BoltzTraP2, band interpolation and Boltzmann transport (8 atoms, 12 bands, 201 irreducible k-points): 16 s on 4 vCPUs (AMD EPYC).", "BoltzTraP2, band interpolation and search for valleys (8 atoms, 12 bands, 201 irreducible k-points): 15 s on 4 vCPUs (AMD EPYC).", "Together these used 20 vCPU-minutes."]}}